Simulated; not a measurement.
{"formula": "Ca2Ag3", "space_group": "Cmce", "property": "relaxed structure and formation energy", "method": {"name": "r²SCAN", "program": "dft", "known_error": "On alloys and other crystals with few anions or none in our tests, it missed measured formation enthalpies by 0.05 eV per atom and volumes by 1.5% on average. Its competing phases and elements may have used any of our builds. Put on one zero, their energies agreed within 0.13 meV per atom in nine of ten, but about one magnetic run in fifty ended in another state."}, "notes": ["A learned potential took the relaxation's first steps, and DFT finished it. No distortion of lower symmetry was looked for, except any that an order of spins or orbitals brings, so the crystal may be unstable against one.", "The hull is built from a list of measured and predicted phases of these elements, in the same method. Most of those were relaxed by a learned potential and then loosely by DFT, which in a few left the potential's cell as it was.", "In our tests the cohesive energies of 22 transition metals missed by 0.4 eV per atom on average, and a compound carries its elements' errors in proportion.", "The states at the Fermi level are averaged over about 0.1 eV.", "A label such as Ag1 counts that element's sites, in the structure's order.", "The formation energy is relative to fcc Ca and fcc Ag.", "Our list of phases has no other structure of this formula, so none was compared."], "values": {"formation_energy_eV_per_atom": -0.261, "energy_above_hull_meV_per_atom": 30, "cohesive_energy_eV_per_atom": 2.82, "band_gap_eV": 0.0, "states_at_fermi_level_per_eV_per_atom": 0.45, "unenhanced_sommerfeld_coefficient_mJ_per_K2_per_mol_of_atoms": 1.06, "density_g_per_cm3": 5.47, "volume_Å3_per_atom": 24.53, "magnetic_order": "none", "dimensions_of_bonding": 3, "is_polar": false, "nearest_neighbours_Å": {"Ag–Ag": 2.76, "Ca–Ag": 3.1}, "neighbours": {"Ca": "10 Ag at 3.10 to 3.78 Å and 5 Ca (1 at 3.58, 2 at 3.79 and 2 at 3.89 Å)", "Ag1": "4 Ag at 2.76 Å and 8 Ca (4 at 3.39, 2 at 3.50 and 2 at 3.78 Å) [distorted icosahedron]", "Ag2": "4 Ag (2 at 2.76 and 2 at 2.89 Å) and 6 Ca (2 at 3.10, 2 at 3.23 and 2 at 3.34 Å)"}, "lowest_mixture_of_other_formulas": [{"formula": "CaAg2", "space_group": "Imma", "share_of_atoms": 0.6, "formation_energy_eV_per_atom": -0.28, "structure_is_from": "the Materials Project"}, {"formula": "CaAg", "space_group": "Cmcm", "share_of_atoms": 0.4, "formation_energy_eV_per_atom": -0.306, "structure_is_from": "the Materials Project"}], "energy_above_that_mixture_meV_per_atom": 30}, "structure": {"cell": {"a": 5.772, "b": 9.988, "c": 8.508}, "sites": [["Ca", "8f", 0, 0.159, 0.4035], ["Ag", "4a", 0, 0, 0], ["Ag", "8e", 0.25, 0.4005, 0.25]], "relaxed_in": "r²SCAN", "before_relaxation": {"source": "a calculated one from the Alexandria database", "space_group": "Cmce", "cell": {"a": 5.858, "b": 9.95, "c": 8.625}, "sites": [["Ca", "8f", 0, 0.1589, 0.4041], ["Ag", "4a", 0, 0, 0], ["Ag", "8e", 0.25, 0.4003, 0.25]]}}, "notes_on_the_results": {"notes": ["The relaxed crystal is itself among the listed phases, one from Alexandria.", "No lower state came from starting with parallel spins."]}, "run_times": {"relaxation_and_ground_state": ["The learned potential PET-MAD, first guess at the structure, which DFT may not use (10 atoms): 13 s on 4 vCPUs (AMD EPYC).", "r²SCAN single point, 5 runs (10 atoms): from 15 s (48 k-points, spin-polarised) to 35 s (360 k-points) on 4 vCPUs (AMD EPYC), summing to 1.9 min.", "r²SCAN relaxation (10 atoms, 180 k-points, 4 steps): 10 s on 16 vCPUs (AMD EPYC).", "r²SCAN single point with band energies (10 atoms, 180 k-points, bands at 188 k-points): 15 s on 16 vCPUs (AMD EPYC).", "Together these used 15 vCPU-minutes."]}}